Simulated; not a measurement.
{"formula": "CsCeCo2Br8", "space_group": "R-3", "property": "refractive index and optical absorption", "method": {"name": "r²SCAN+U+rVV10 by independent particles, moved to HSE06's gap, without excitons, local fields, phonons or spin–orbit coupling", "program": "dft", "known_error": "We have no test on magnets, and in our tests on 54 other crystals with direct gaps over 1.2 eV, it missed the refractive index measured below the gap by 3% on average."}, "notes": ["Spin–orbit coupling, which is left out, splits a partly filled f shell, and may change the gap and this spectrum markedly.", "The onsets share the error of HSE06's gap. In our tests on 44 magnetic insulators of 3d metals, HSE06 missed the measured gap, mostly an edge of absorption, by 0.7 eV on average, and was usually too wide.", "Coordinates of k are in the reciprocal axes of the conventional cell.", "The remaining notes are on the crystal's structure and ground state.", "r²SCAN leaves the 4f electron of trivalent Ce at the Fermi level, which can make an insulator a metal. A partly filled 4f shell has several states in r²SCAN, and a calculation can end in one that is up to 0.1 eV per atom above the lowest.", "Beside the open 4f shell of trivalent Ce, Eu or Yb, the gap in r²SCAN+U+rVV10 usually opens at the 4f levels, and was 4 to 8 times too narrow in our tests on five oxides.", "r²SCAN+U+rVV10 can choose the wrong magnetic order, or give one to a crystal that really has none."], "caution": "The crystal's structure or ground state is in some doubt; see the notes after the results.", "structure": {"cell": {"a": 6.833, "c": 29.304}, "sites": [["Cs", "3a", 0, 0, 0], ["Ce", "3b", 0, 0, 0.5], ["Co", "6c", 0, 0, 0.2527], ["Br", "6c", 0, 0, 0.3326], ["Br", "18f", 0.0123, 0.3544, 0.5576]], "relaxed_in": "r²SCAN+U+rVV10 (U = 2.3 eV on Co)", "starting_structure": "a calculated one from the Alexandria database"}, "values": {"refractive_index_at_long_wavelengths": 1.76, "electronic_permittivity": 3.1, "refractive_index_at_589_nm": 1.79, "refractive_index_at_589_nm_by_polarisation": {"across c": 1.78, "along c": 1.8}, "birefringence_at_long_wavelengths": 0.022, "birefringence_at_589_nm": 0.025, "abbe_number": 40, "onset_of_direct_absorption_at_1_per_μm_eV": 4.71, "onset_above_band_gap_eV": 1.13, "onset_of_direct_absorption_at_10_per_μm_eV": 5.37, "direct_absorption_at_589_nm_per_μm": 0, "efficiency_of_an_ideal_solar_cell_0.5_μm_thick_by_direct_absorption_percent": 0.0}, "ground_state": {"method": "r²SCAN+U+rVV10", "program": "dft", "energy_above_hull_meV_per_atom": 64, "magnetic_order": "ferromagnetic", "kind_of_order_is_decided_in_this_method": false}, "notes_on_the_results": {"notes": ["Every transition is moved up by 2.45 eV, which makes the least direct gap 3.64 eV, as in HSE06. The band gap in HSE06 is 3.58 eV, and without phonons nothing is absorbed between the two.", "The transition across r²SCAN+U+rVV10's least direct gap, at the zone-boundary point k = (0.5, 0, 0.5), is forbidden or nearly so: its Kane energy 2|p|²/m is under 0.01 eV. No transition at that point up to 3.0 eV higher has a mean Kane energy of 1 eV.", "Direct absorption that is under 1 per μm, but can still matter in a thick piece, begins at the least direct gap of 3.64 eV.", "Some polarisation reaches 1 per μm at 4.66 eV, and at 5.12 eV all of them do, a spread of 0.46 eV. By axis, it is first reached at 5.12 eV across c and 4.66 eV along c. In between, the strongest absorption falls back to 0.24 per μm, at 4.84 eV.", "Up to 11 eV, the mean ε₂, smoothed by 0.1 eV, has peaks of 2.5 at 7.9 eV and 3.9 at 9.2 eV.", "The shift exceeds the gap that it corrects, so the strength of the absorption near the edge is uncertain. Where that absorption is strong, the index is uncertain too, even at long wavelengths. In a magnet one shift for all transitions is crude, and those within an ion's own shell, which colour many such crystals, are missing. r²SCAN+U+rVV10 misplaces the f levels of Ce, so the transitions from or to them are unreliable.", "The remaining notes are on the crystal's structure and ground state.", "The magnetic order is undecided, since the lowest states are too close to rank with confidence."]}, "run_times": {"this_property": ["HSE06 single point with band energies (12 atoms, 25 k-points, bands at 3 k-points, spin-polarised): 11 min on 16 vCPUs (Intel Xeon).", "r²SCAN+U+rVV10 single point with independent-particle optics, 2 runs (12 atoms, 128 k-points, spin-polarised): 1.7 min (1 k-point for the optics, 42 empty bands) and 11 min (91 empty bands, k·p interpolation between the k-points) on 16 vCPUs (Intel Xeon).", "Together these used 6.1 vCPU-hours."]}}